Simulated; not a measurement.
{"property": "binding energies and charge levels of a defect pair", "host": "wurtzite AlN", "formula": "AlN", "space_group": "P6_3mc", "defect": "Ca on a site of Al next to Sc on a site of Al", "symbol": "Ca_Al–Sc_Al", "method": "The defects' values and the gaps are calculated by DFT, and not measured. The main ones are the hybrid HSE06's, with PBE0's and r²SCAN's beside them where those were obtained. The program is the DFT code, a plane-wave PAW code, at 420 eV, with one mean-value k-point in each supercell. In every functional the cell is held at r²SCAN's lattice, and the host's sites and the distances between them are r²SCAN's. At each charge r²SCAN relaxed many starts in the small cell (sites, bonds made or broken, spins and random moves), and the best of those in the main cell. HSE06 then relaxed the best few at the charges that might be stable, with further starts where a carrier might settle on one atom. PBE0, whose gap is wider, relaxed HSE06's lowest states again. Charged cells have Kumagai and Oba's correction (Phys. Rev. B 89, 195205), by our own code, with the static permittivity. Band edges are the perfect crystal's in the same functional, a hybrid's from a coarse mesh plus r²SCAN's change to a fine one, and they aren't shifted to the measured gap. As a check of the size, r²SCAN's lowest structures were relaxed again in the large cell. There is no spin–orbit coupling, dispersion term or vibrational energy. Each run's spin is collinear and fixed. Open shells with no net spin were tried only on dangling bonds in a covalent crystal, or where some moments had turned over by themselves. Holes on separate anions were mostly tried only with parallel spins, so their net spin is undecided.", "known_error": "Against 60 measured levels of pairs, most of them in Si and none a deep one in an oxide, this method's HSE06 missed by 0.09 eV on average and by at most 0.42, so close levels or spins may be in the wrong order, and 14 of the 60 came out metastable or at or beyond a band's edge. Against 18 measured binding energies HSE06 missed by 0.21 eV on average and by at most 0.74, nearly always binding too strongly. Other functionals' values weren't checked against measurements. Levels in wide-gap oxides and nitrides are probably less sure, since they move with the share of exact exchange. The large cell moved about 95% of r²SCAN's levels and bindings by 0.09 eV or less, though it tends to move a layered host's further. Searching 61 defects again, with three times the random moves, found a lower state in HSE06 for 5 of them, by 0.2 to 0.5 eV, and at 7 of 183 stable charges.", "definitions": "The two parts are nearest neighbours of their kinds of site, and an interstitial lies beside its partner or on an atom beside it. A binding energy is the separate parts' energy less the pair's, so it's positive where they attract. At a fixed charge the parts share it in the cheapest way that their counted states allow, which may leave a hole (h⁺) or an electron (e⁻) to the crystal. At a given Fermi level each has its own stable charge, and electrons come and go at that level. A neutral defect is the lowest of its neutral state and its charged ones with their carriers given to the crystal, at the band's edge or self-trapped. Each charge has the lowest sites, shape and spin that were found for it, so a level may join states on unlike sites. Levels are thermodynamic. Stable charges, structures and unlabelled values are HSE06's. A level at or just beyond an edge is of a localised state, and may lie inside the real gap, above all where HSE06's is too narrow. Another functional's values are for the same charges, from its own valence band, and may lie outside its own gap. They're left out where no such state was obtained in it, or its lowest isn't counted. A state isn't counted if a carrier has over 30% of its weight spread on the far half of the atoms, so shallow, hydrogen-like levels are missing, and such a donor or acceptor shows as charged across the gap. Nor is one in which the host breaks down at an extreme charge, by joining its anions with more holes than the parts bring or by further atoms leaving their sites, though most that have a milder charge's shape do count, as do most pairs with v_O at +2. Such states weren't searched in full. A state's energy is its cell's less the perfect cell's, with its electrons exchanged at the valence band's top and no reservoir for its atoms. Its nearest atoms are in Å from its middle. An atom's moment is the spin in its share of the cell, which can be a neighbour's dangling bond's. A small v is a vacancy.", "notes_with_values_in_HSE06_unless_they_name_another_method": [], "band_gap_eV": {"HSE06": 5.6, "PBE0": 6.32, "r2SCAN": 4.88}, "binding_energies": {"at_fixed_charge": [{"reaction": "Ca_Al(+1) + Sc_Al(0) → Ca_Al–Sc_Al(+1)", "binding_eV": {"HSE06": -0.02, "PBE0": -0.02, "r2SCAN": -0.04, "r2SCAN_in_the_large_cell": 0.02}}, {"reaction": "Ca_Al(0) + Sc_Al(0) → Ca_Al–Sc_Al(0)", "binding_eV": {"HSE06": -0.02, "PBE0": -0.02, "r2SCAN": -0.02, "r2SCAN_in_the_large_cell": 0.0}}, {"reaction": "Ca_Al(-1) + Sc_Al(0) → Ca_Al–Sc_Al(-1)", "binding_eV": {"HSE06": 0.0, "PBE0": 0.0, "r2SCAN": 0.0, "r2SCAN_in_the_large_cell": 0.03}}], "by_fermi_level_in_HSE06": [{"fermi_level": "the valence band's top", "reaction": "Ca_Al(+1) + Sc_Al(0) → Ca_Al–Sc_Al(+1)", "binding_eV": {"HSE06": -0.02}}, {"fermi_level": "mid-gap", "reaction": "Ca_Al(-1) + Sc_Al(0) → Ca_Al–Sc_Al(-1)", "binding_eV": {"HSE06": 0.0}}, {"fermi_level": "the conduction band's bottom", "reaction": "Ca_Al(-1) + Sc_Al(0) → Ca_Al–Sc_Al(-1)", "binding_eV": {"HSE06": 0.0}}], "between_neutral_defects_in_HSE06": {"binding_eV": {"HSE06": -0.02}, "with_their_carriers_in_the_crystal": []}, "further_apart_in_r2SCAN": {"charge": -1, "about": "Some pairings beyond nearest neighbours, on the nearest pair's kinds of site, each relaxed once at its spin, with no search. A negative energy means that it's bound more strongly.", "pairings": [{"sites_apart_Å": 4.37, "energy_above_the_nearest_pair_eV": {"r2SCAN": -0.04}}, {"sites_apart_Å": 4.37, "energy_above_the_nearest_pair_eV": {"r2SCAN": -0.01}}]}}, "stable_charges_in_HSE06": [1, 0, -1], "charge_transition_levels": [{"transition": "(+1/0)", "above_valence_band_eV": {"HSE06": 0.47, "PBE0": 0.84, "r2SCAN": 0.03, "r2SCAN_in_the_large_cell": 0.08}, "below_conduction_band_in_HSE06_eV": 5.13}, {"transition": "(0/-1)", "above_valence_band_eV": {"HSE06": 1.01, "PBE0": 1.38, "r2SCAN": 0.57, "r2SCAN_in_the_large_cell": 0.54}, "below_conduction_band_in_HSE06_eV": 4.59}], "parts_alone": {"Ca_Al": {"stable_charges_in_HSE06": [1, 0, -1], "charge_transition_levels": [{"transition": "(+1/0)", "above_valence_band_eV": {"HSE06": 0.46, "PBE0": 0.83, "r2SCAN": 0.04, "r2SCAN_in_the_large_cell": 0.06}, "below_conduction_band_in_HSE06_eV": 5.14}, {"transition": "(0/-1)", "above_valence_band_eV": {"HSE06": 1.03, "PBE0": 1.4, "r2SCAN": 0.59, "r2SCAN_in_the_large_cell": 0.57}, "below_conduction_band_in_HSE06_eV": 4.57}]}, "Sc_Al": {"stable_charges_in_HSE06": [0], "charge_transition_levels": [], "levels_at_or_just_beyond_an_edge_in_HSE06": [{"transition": "(0/-1)", "above_valence_band_eV": {"HSE06": 5.73, "PBE0": 6.12, "r2SCAN": 5.12, "r2SCAN_in_the_large_cell": 5.1}, "below_conduction_band_in_HSE06_eV": -0.14, "below_conduction_band_in_PBE0_eV": 0.21}]}}, "states": [{"method": "HSE06", "charge": 3, "stable_for_fermi_levels_eV": null, "net_spin_μB": 0, "structure": "One Sc lies on a 4-fold site of Al, with 5 N at 2.02 to 2.84 Å. One Ca lies on a 4-fold site of Al, with 5 N at 2.19 to 2.87 Å. Those two atoms are 3.19 Å apart.", "energy_eV": {"HSE06": -2871.084}, "of_which_Kumagai_Oba_correction_eV": 1.835}, {"method": "HSE06", "charge": 2, "stable_for_fermi_levels_eV": null, "net_spin_μB": 3, "structure": "One Ca lies on a 4-fold site of Al, with 5 N at 2.16 to 2.96 Å. One Sc lies on a 4-fold site of Al, with 4 N at 2.03 to 2.07 Å. Those two atoms are 3.21 Å apart. Its largest moments, in μB, are 0.74 on N, 0.73 on N, 0.70 on N and 0.15 on Ca.", "energy_eV": {"HSE06": -2873.276}, "of_which_Kumagai_Oba_correction_eV": 1.019}, {"method": "HSE06", "charge": 1, "stable_for_fermi_levels_eV": [0.0, 0.47], "net_spin_μB": 2, "structure": "One Ca lies on a 4-fold site of Al, with 5 N at 2.18 to 2.75 Å. One Sc lies on a 4-fold site of Al, with 4 N at 2.01 to 2.07 Å. Those two atoms are 3.26 Å apart. Its largest moments, in μB, are 0.75 on N, 0.75 on N and 0.10 on Ca.", "energy_eV": {"HSE06": -2873.298}, "of_which_Kumagai_Oba_correction_eV": 0.368, "nearest_atoms": ["Ca 0.00 -0.95 -1.32", "Sc 0.00 0.95 1.32", "N 0.00 -1.01 0.89", "N -1.70 1.93 0.74", "N 1.70 1.93 0.74", "N 0.00 0.95 3.39", "N 0.00 1.19 -1.71", "N -1.91 -1.95 -1.84", "N 1.91 -1.96 -1.84"], "next_state_found": {"method": "HSE06", "higher_by_eV": {"HSE06": 0.05}, "net_spin_μB": 2, "structure": "One Ca lies on a 4-fold site of Al, with 5 N at 2.15 to 2.90 Å. One Sc lies on a 4-fold site of Al, with 4 N at 1.98 to 2.07 Å. Those two atoms are 3.28 Å apart. Its largest moments, in μB, are 0.75 on N, 0.75 on N and 0.11 on Ca."}}, {"method": "HSE06", "charge": 0, "stable_for_fermi_levels_eV": [0.47, 1.01], "net_spin_μB": 1, "structure": "One Ca lies on a 4-fold site of Al, with 4 N at 2.18 to 2.23 Å. One Sc lies on a 4-fold site of Al, with 5 N at 2.00 to 2.89 Å. Those two atoms are 3.18 Å apart. Its largest moments, in μB, are 0.75 on N.", "energy_eV": {"HSE06": -2872.828}, "of_which_Kumagai_Oba_correction_eV": 0, "nearest_atoms": ["Ca -0.85 -0.45 1.26", "Sc 0.85 0.45 -1.26", "N 1.02 0.55 0.73", "N 2.52 -0.57 -1.81", "N 0.81 2.41 -1.81", "N -0.90 -0.56 -1.71", "N -0.75 -2.54 0.66", "N -0.76 -0.47 3.48", "N -2.68 0.64 0.60"], "next_state_found": {"method": "HSE06", "higher_by_eV": {"HSE06": 0.06}, "net_spin_μB": 1, "structure": "One Ca lies on a 4-fold site of Al, with 4 N at 2.18 to 2.23 Å. One Sc lies on a 4-fold site of Al, with 5 N at 2.01 to 2.69 Å. Those two atoms are 3.20 Å apart. Its largest moments, in μB, are 0.76 on N."}}, {"method": "HSE06", "charge": -1, "stable_for_fermi_levels_eV": [1.01, 5.6], "net_spin_μB": 0, "structure": "One Ca lies on a 4-fold site of Al, with 4 N at 2.19 to 2.23 Å. One Sc lies on a 4-fold site of Al, with 4 N at 2.00 to 2.07 Å. Those two atoms are 3.18 Å apart.", "energy_eV": {"HSE06": -2871.821}, "of_which_Kumagai_Oba_correction_eV": 0.045, "nearest_atoms": ["Ca -0.81 -0.47 1.29", "Sc 0.81 0.47 -1.29", "N 1.02 0.59 0.69", "N 2.48 -0.55 -1.84", "N 0.77 2.44 -1.84", "N -0.94 -0.54 -1.76", "N -2.59 0.60 0.62", "N -0.79 -2.56 0.62", "N -0.78 -0.45 3.52"], "next_state_found": {"method": "HSE06", "higher_by_eV": {"HSE06": 0.04}, "net_spin_μB": 0, "structure": "One Ca lies on a 4-fold site of Al, with 5 N at 2.18 to 2.90 Å. One Sc lies on a 4-fold site of Al, with 4 N at 1.98 to 2.07 Å. Those two atoms are 3.18 Å apart."}}, {"method": "HSE06", "charge": -2, "stable_for_fermi_levels_eV": null, "net_spin_μB": 1, "structure": "One Ca lies on a 4-fold site of Al, with 4 N at 2.19 to 2.26 Å. One Sc lies on a 4-fold site of Al, with 4 N at 2.04 to 2.15 Å. Those two atoms are 3.04 Å apart. Its largest moments, in μB, are 0.33 on Sc.", "energy_eV": {"HSE06": -2865.69}, "of_which_Kumagai_Oba_correction_eV": 0.485}], "search": {"charges_tried": [-3, -2, -1, 0, 1, 2, 3], "r2SCAN_relaxations_in_the_small_cell": 394, "r2SCAN_relaxations_in_the_main_cell": 42, "HSE06_relaxations": 33}, "host_crystal": {"lattice": "relaxed in r²SCAN", "primitive_cell_Å": ["3.1066 0.0000 0.0000", "-1.5533 2.6904 0.0000", "0.0000 0.0000 4.9785"], "atoms_Å": ["Al 0.0000 1.7936 0.0010", "Al 1.5533 0.8968 2.4902", "N 0.0000 1.7936 1.9008", "N 1.5533 0.8968 4.3900"], "static_permittivity_in_r2SCAN_xx_yy_zz": [7.7, 7.7, 9.1], "supercells": {"small": {"atoms": 72, "nearest_image_Å": 9.6}, "main": {"atoms": 160, "nearest_image_Å": 12.4, "matrix": [[-4, 0, 0], [1, -2, 2], [2, 5, 0]], "k_point": [0.188, 0.145, 0.25]}, "large": {"atoms": 320, "nearest_image_Å": 15.9}}}, "run_times": ["search of many r²SCAN relaxations, four at a time, in the small cell, 10 runs (72 atoms): 426 to 908 s each on 16 vCPUs (AMD EPYC).", "r²SCAN relaxation, in the main cell, 46 runs: 26 to 120 s each on 8 vCPUs (AMD EPYC, Intel Xeon).", "HSE06 band edges, in the primitive cell (4 atoms): 8 s on 32 vCPUs (AMD EPYC).", "r²SCAN band edges, in the primitive cell, 2 runs (4 atoms): 6 to 10 s each on 32 vCPUs (AMD EPYC).", "HSE06 relaxation, in the main cell, 34 runs: 5 to 11 s each on one H100.", "r²SCAN relaxation, in the large cell: 29 s on 32 vCPUs (AMD EPYC).", "r²SCAN relaxation, in the large cell, 4 runs: 5 to 7 s each on one H100.", "PBE0 relaxation, in the main cell, 5 runs: 4 to 7 s each on one H100.", "PBE0 band edges, in the primitive cell (4 atoms): 9 s on 32 vCPUs (AMD EPYC)."]}